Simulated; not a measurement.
{"formula": "CuHgSeBr", "space_group": "Pmma", "property": "point defect", "of": {"defect": "F on Se's site"}, "method": {"name": "HSE06 supercell at one k-point, with the atoms held where r²SCAN+rVV10 left them after a search in PBEsol, and corrected for its size", "program": "VASP 6.6.1, with our DFT code for the band gap and the permittivities, and pydefect 0.10.1 for the correction"}, "notes": ["Charges from +1 to −3 were calculated, in a supercell of 48 atoms whose images lie 9.6 Å apart. There, at one mean-value k-point, away from Γ, VASP relaxed 20 defect structures with PBEsol, and then, with r²SCAN+rVV10, the best at each charge that the defect held. A relaxation stops, often at its first step in the second functional, once it is predicted to gain under 4 meV more in the first or 8 meV in the second, and that gain is counted. One that runs out of steps may have up to 50 meV left. The size correction (after Kumagai and Oba) uses a static permittivity of 9.1 to 13.5 by axis.", "Only the nearest neighbours are listed, so longer bonds may be left out.", "The remaining notes are on the crystal's structure and ground state.", "r²SCAN binds monovalent Cu in halides too weakly against divalent Cu and the metal, by 0.3 to 0.5 eV for each Cu atom in our tests against measurement. So it makes the real CuCl, CuBr and CuI unstable, and halides with less Cu too stable.", "r²SCAN+rVV10 puts Cu's and Ag's filled d levels too high, so such a compound's gap is typically 0.6 to 1.1 eV too narrow, and can close."], "structure": {"cell": {"a": 9.883, "b": 4.264, "c": 9.631}, "sites": [["Cu", "4i", 0.1109, 0, 0.279], ["Hg", "2b", 0, 0.5, 0], ["Hg", "2f", 0.25, 0.5, 0.7152], ["Se", "4j", -0.004, 0.5, 0.7399], ["Br", "2e", 0.25, 0, 0.0486], ["Br", "2e", 0.25, 0, 0.4878]], "relaxed_in": "r²SCAN+rVV10", "starting_structure": "a measured one from the Crystallography Open Database"}, "values": {"host_band_gap_eV": 1.82, "stable_charges": [1, -1], "transition_levels": [{"charges": "+1/-1", "above_valence_band_eV": 0.7, "below_conduction_band_eV": 1.12}]}, "ground_state": {"method": "r²SCAN+rVV10", "program": "our DFT code", "energy_above_hull_meV_per_atom": 23, "magnetic_order": "none"}, "notes_on_the_results": {"notes": ["VASP then ran HSE06 on five of the defect's structures and on the perfect cell, with the atoms held. Those are the states that were stable in r²SCAN or might become so, and the hybrid hasn't tested any other charge. The valence-band top is the perfect cell's highest level, moved by r²SCAN's step from its k-point to the true top, and the gap of 1.8 eV is HSE06's by our DFT code. These values leave out spin–orbit coupling, which hardly changes the ground state's gap.", "As the Fermi level rises through the gap, the defect's charge goes from +1 to −1. (+1/−1) lies 0.70 eV above the valence-band top and 1.12 eV below the conduction-band bottom. It takes more than one electron at once (negative U), and there the charge 0 lies 0.13 eV higher.", "Counting from the valence-band top, the study from r²SCAN+rVV10's energies, in the same gap, has (+1/0) at 0.29 eV; (0/−1) at 0.88 eV.", "At a charge of +1, it has 2 Hg at 2.18 to 2.24 Å, where Se had 2 Cu at 2.39 Å and 2 Hg at 2.51 Å (of which 2 Cu are now 2.96 to 3.12 Å away), and lies 0.4 Å off the site. At a charge of −1, it has 2 Cu at 2.02 Å and 1 Hg at 2.58 Å, where Se had 2 Cu at 2.39 Å and 2 Hg at 2.51 Å (of which 1 Hg is now 3.29 Å away), and lies 1.0 Å off the site."], "on_the_method": {"known_error": "Twenty donors' levels were 0.13 eV from measured ones on average, but the eight deeper than 0.1 eV were 0.3 off and the worst 1.2."}}, "run_times": {"this_property": ["Our DFT code, r²SCAN single point, 2 runs (16 atoms): 16 s (24 k-points) and 31 s (108 k-points) on 4 vCPUs (AMD EPYC).", "Our DFT code, r²SCAN single point with band energies (16 atoms, 72 k-points, bands at 81 k-points): 34 s on 16 vCPUs (AMD EPYC).", "Our DFT code, r²SCAN single point with band energies (16 atoms, 72 k-points, bands at 4 k-points): 26 s on 4 vCPUs (AMD EPYC).", "Our DFT code, HSE06 single point with band energies (16 atoms, 63 k-points, bands at 2 k-points): 2.1 min on 32 vCPUs (AMD EPYC).", "Our DFT code, r²SCAN single point with band energies (16 atoms, 63 k-points, bands at 4 k-points): 15 s on 4 vCPUs (AMD EPYC).", "Our DFT code, r²SCAN DFPT Γ-point phonons, permittivity and Born charges with their ground state (16 atoms, 72 k-points, further k-points of its own for the field's response): 3.1 min on 16 vCPUs (AMD EPYC).", "pydefect, finite-size charge corrections, 25 runs: 2 to 3 s each on 4 vCPUs (AMD EPYC), summing to 64 s.", "Its runs, timed or not, include those on the perfect crystal, and the semilocal search for the defect's structures."]}}